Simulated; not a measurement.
{"formula": "Rb2Sr2IrO6", "space_group": "C2/m", "property": "effective masses", "method": {"name": "r²SCAN without spin–orbit coupling or phonons, as the bare bands' conductivity masses, averaged over each edge's carriers at 300 K", "program": "The DFT code and BoltzTraP2 26.3.1"}, "notes": ["A carrier's mass is the harmonic mean over directions.", "The distance to the next band is the least at one k-point, among the states within 0.1 eV of the edge.", "Spin–orbit coupling on its heavy atoms can change the masses markedly.", "The moments are held in their order, which a real crystal may have lost at 300 K. Another order, even of nearly the same energy, can halve or double a heavy mass.", "Values are capped at 50 mₑ. A heavier mass is only rough, and the interpolation's noise can make it far too light.", "The remaining notes are on the crystal's structure and ground state.", "With spin–orbit coupling a gap in r²SCAN is usually too narrow, so it needn't be nearer the real one than the gap without.", "The magnetic orders were compared without spin–orbit coupling, which is strong on Ir, and can change which is lowest.", "r²SCAN can choose the wrong magnetic order, or give one to a crystal that really has none."], "caution": "Some of these results are doubtful; see the notes after them.", "values": {"electron_mass_mₑ": 6.5, "electron_masses_by_direction_mₑ": {"along a": 2.2, "along b": "over 50", "normal to the ab plane": "over 50"}, "electron_density_of_states_mass_mₑ": 11, "effective_density_of_conduction_states_at_300_K_per_cm3": 9.2e+20, "distance_to_the_next_conduction_band_of_its_spin_eV": 0.01, "hole_mass_mₑ": 7.7, "hole_masses_by_direction_mₑ": {"along a": 2.8, "normal to the ab plane": 47, "along b": "over 50"}, "hole_density_of_states_mass_mₑ": 14, "effective_density_of_valence_states_at_300_K_per_cm3": 1.3e+21, "distance_to_the_next_valence_band_of_its_spin_eV": 0.0}, "structure": {"cell": {"a": 6.131, "b": 10.26, "c": 6.765, "beta": 106.01}, "sites": [["Rb", "4g", 0, 0.1668, 0], ["Sr", "4h", 0, 0.3374, 0.5], ["Ir", "2c", 0, 0, 0.5], ["O", "4i", 0.2079, 0, 0.3254], ["O", "8j", 0.1861, 0.137, 0.6675]], "relaxed_in": "r²SCAN", "starting_structure": "a calculated one from the Alexandria database"}, "ground_state": {"method": "r²SCAN", "program": "dft", "energy_above_hull_meV_per_atom": 43, "magnetic_order": "antiferromagnetic"}, "notes_on_the_results": {"notes": ["Electrons: 2.25 mₑ along a, 120 along b and 200 normal to the ab plane, with a harmonic mean of 6.55. Their density-of-states mass, with all bands and valleys, is 11.0 mₑ. At the edge's own wavevector, the next band of its spin lies 0.11 eV higher. Among the states within 0.1 eV of the edge, that vertical distance falls to about 0.01 eV.", "Holes: 2.79 mₑ along a, 46.6 normal to the ab plane and 100 along b, with a harmonic mean of 7.71. Their density-of-states mass, with all bands and valleys, is 14.0 mₑ. At the edge's own wavevector, the next band of its spin lies 0.16 eV lower. Among the states within 0.1 eV of the edge, that vertical distance falls to zero.", "The gap of these bands, 1.16 eV, is well under HSE06's, 2.36, so their edges may be other states than the real ones, or have other shapes.", "The magnetic cell is twice as large as the crystal's primitive cell. That folds the bands, so the next band can be the same one, brought from another wavevector.", "The remaining notes are on the crystal's structure and ground state.", "Without a U, the gap in r²SCAN of a compound with moments on an open d shell can be several times too narrow."], "on_the_method": {"known_error": "We have no test on magnets or on bands as narrow as its electrons' and holes', whose masses depend strongly on the functional, and whose real carriers often hop as small polarons."}}, "run_times": {"this_property": ["r²SCAN single point with band energies, 6 runs (22 atoms, 96 k-points, spin-polarised): from 17 s (bands at 2 k-points) to 96 s (bands at 284 k-points) on 16 vCPUs, summing to 4.6 min.", "BoltzTraP2, band interpolation and Boltzmann transport (22 atoms, 12 bands, 518 irreducible k-points): 7 s on 4 vCPUs (AMD EPYC).", "Together these used 74 vCPU-minutes."]}}